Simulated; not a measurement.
{"formula": "AgSbO3", "space_group": "R-3", "property": "Mössbauer parameters", "of": {"nucleus": "121Sb"}, "method": {"name": "r²SCAN", "program": "dft", "known_error": "In our tests its isomer shifts missed 16 measured ones by 0.5 mm/s on average, and its quadrupole couplings missed 83 measured ones of various elements, three of them Sb's, by 10% in the median."}, "notes": ["The parameters are for atoms at rest. Velocities are for the γ ray of 37.13 keV. The coupling is eQVzz, for the ground level's tabulated quadrupole moment Q of −543 mb (Stone, IAEA, INDC(NDS)-0833, 2021).", "The isomer shift is against InSb, from the density at the nucleus by a straight line that is fitted to the measured shifts of 16 sites. In our tests that line put InSb itself at +0.47 mm/s, and not at zero. How well it ranks similar crystals hasn't been tested.", "Spin–orbit coupling is left out, which can move the gradients at and beside Sb. In our tests it moved some heavy elements' by next to nothing, and Bi's in Bi₂Se₃ by over half.", "The remaining notes are on the crystal's structure and ground state.", "A real form can lie above another if it is made at high pressure or temperature. DFT can also misrank two forms, as r²SCAN puts rutile above anatase, and hcp Co above bcc.", "r²SCAN puts Cu's and Ag's filled d levels too high, so such a compound's gap is typically 0.8 to 1.5 eV too narrow, and can close."], "structure": {"cell": {"a": 5.341, "c": 16.773}, "sites": [["Ag", "6c", 0, 0, 0.1392], ["Sb", "6c", 0, 0, 0.3371], ["O", "18f", 0.0068, 0.3883, 0.9333]], "relaxed_in": "r²SCAN", "starting_structure": "a calculated one from the Materials Project"}, "values": {"sites": {"Sb": {"isomer_shift_mm_per_s": 7.46, "quadrupole_coupling_mm_per_s": -1.72, "Vzz_1e21_V_per_m2": 3.93, "asymmetry": 0, "Vzz_axis": "along c"}}}, "ground_state": {"method": "r²SCAN", "program": "dft", "energy_above_hull_meV_per_atom": 19, "magnetic_order": "none"}, "notes_on_the_results": {"notes": ["By Löwdin's projections, Sb's valence shell holds 1.02 s and 1.77 p electrons, of which the p orbital along the axis of Vzz holds 0.58 electrons, and the two across it 0.59 each on average. These counts move charge from anions to cations, so they compare only between sites with like neighbours, and to about 0.03 electron. In our tests an imbalance of under 0.2 electron followed the gradient poorly. In a few test crystals an s electron was worth about −19 mm/s of shift, and a p electron +1.", "The remaining notes are on the crystal's structure and ground state.", "The crystal lies 19 meV per atom above another structure of this formula, a measured one (COD 4336321) in space group Fd-3m."]}, "run_times": {"this_property": ["r²SCAN single point with electric field gradients (10 atoms, 320 k-points): 7 s on 4 vCPUs (AMD EPYC).", "r²SCAN single point (10 atoms, 320 k-points): 7 s on 4 vCPUs (AMD EPYC).", "Together these used 56 vCPU-seconds."]}}